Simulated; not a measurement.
{"formula": "MgCdO2", "space_group": "R3m", "property": "self-trapping of a carrier as a small polaron", "of": {"carrier": "electron"}, "method": {"name": "r²SCAN supercell at one k-point, searched from several distortions in PBEsol, with the carrier's self-interaction avoided by taking its energy from an orbital of the distorted, neutral cell and its forces from a run with a twentieth of it", "program": "VASP 6.6.1, with our DFT code for the permittivities", "known_error": "In 34 cases in oxides and halides, of which only three were free holes, it agreed with measurement on whether a carrier traps itself."}, "notes": ["A starting distortion around a single atom was calculated for Cd, and for no other element.", "The remaining notes are on the crystal's structure and ground state.", "The gap of an oxide of Zn, Cd, In or tetravalent Sn in r²SCAN is often half the real one."], "caution": "The crystal's structure or ground state is in some doubt; see the notes after the results.", "values": {"trapping_energy_eV": 0.0}, "structure": {"cell": {"a": 3.37, "c": 17.02}, "sites": [["Mg", "3a", 0, 0, 0], ["Cd", "3a", 0, 0, 0.4965], ["O", "3a", 0, 0, 0.3676], ["O", "3a", 0, 0, 0.8858]], "relaxed_in": "r²SCAN", "starting_structure": "a calculated one from the Alexandria database"}, "ground_state": {"method": "r²SCAN", "program": "our DFT code", "energy_above_hull_meV_per_atom": 153, "magnetic_order": "none"}, "notes_on_the_results": {"notes": ["The supercell has 64 atoms, and its images lie 9.6 Å apart. In that cell, at one mean-value k-point, away from Γ, VASP relaxed two starting distortions with PBEsol, in which none bound the electron, and then the likeliest of them with r²SCAN. In r²SCAN, at that k-point, the undistorted cell's lowest empty orbital is 61% on O, 32% on Cd and 6% on Mg, counting only what lies within spheres about the atoms, which would miss much of it if it is s-like.", "No self-trapped electron was found. From the likeliest starting structure it spread too far to count as localised in both functionals, even when the forces that it exerts on the atoms were artificially increased. So the trapping energy is given as 0. A large polaron, wider than the cell, isn't ruled out.", "The remaining notes are on the crystal's structure and ground state.", "Another structure of this formula, one from OQMD in space group R-3m, lies 95 meV per atom below the crystal."]}, "run_times": {"this_property": ["Our DFT code, r²SCAN single point (4 atoms, 196 k-points): 5 s on 4 vCPUs (Intel Xeon).", "Our DFT code, r²SCAN DFPT Γ-point phonons, permittivity and Born charges with their ground state (4 atoms, 500 k-points, further k-points of its own for the field's response): 18 s on 16 vCPUs (Intel Xeon)."]}}